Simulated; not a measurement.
{"formula": "LaNi", "space_group": "Cmcm", "property": "shifts of the vibrations at Γ with pressure", "method": {"name": "harmonic modes at Γ, from force constants by perturbation theory in r²SCAN, in cells with 2% less and more volume, with the shape and atoms relaxed", "program": "The DFT code, with our own scripts for the modes and their slopes", "known_error": "In our only test on a metal, Sb, the slope was nearly twice the measured one, while in 14 insulators without moments, half of 62 measured slopes, all under 10 cm⁻¹ per GPa, were met within 0.4."}, "notes": ["A Grüneisen parameter is −d ln ν/d ln V, and a slope is that times the frequency over the bulk modulus, both at zero pressure and 0 K.", "In our tests, two codes' Grüneisen parameters differed by up to 0.15 for lines above 170 cm⁻¹, and mostly by up to 0.4 for those from 90 to 150, and none under 90 was compared. For a line near 90 cm⁻¹ that pressure softens fast, they were −5.9 and −4.4.", "In our tests on 20 non-magnetic metals in r²SCAN, 1.5 times the k-points along each axis changed the highest line's Grüneisen parameter by 3% or less in 18, and by 10 and 14% in the other two.", "The k-points can move a metal's low modes far: in our tests a denser mesh raised one by half in one metal, and made a large imaginary one real in another."], "caution": "Some of these results are doubtful; see the notes after them.", "structure": {"cell": {"a": 3.82, "b": 11.038, "c": 4.315}, "sites": [["La", "4c", 0, 0.1327, 0.25], ["Ni", "4c", 0, 0.4273, 0.25]], "relaxed_in": "r²SCAN", "starting_structure": "a calculated one from the Materials Project"}, "values": {"highest_mode_slope_cm-1_per_GPa": 2.5, "highest_mode_gruneisen_parameter": 1.1, "least_gruneisen_parameter_of_modes_from_50_cm-1": 0.6, "modes": [{"frequency_cm-1": 69, "symmetry": "B1g", "allowed_in": "Raman", "gruneisen_parameter": 0.6, "slope_cm-1_per_GPa": 0.7, "kinetic_energy_and_motion": "La 92%"}, {"frequency_cm-1": 85, "symmetry": "B3g", "allowed_in": "Raman", "gruneisen_parameter": 1.3, "slope_cm-1_per_GPa": 2.1, "kinetic_energy_and_motion": "La 82%, Ni 18%"}, {"frequency_cm-1": 92, "symmetry": "Ag", "allowed_in": "Raman", "gruneisen_parameter": 1.9, "slope_cm-1_per_GPa": 3.4, "kinetic_energy_and_motion": "Ni 92%"}, {"frequency_cm-1": 100, "symmetry": "B2u", "allowed_in": "infrared", "gruneisen_parameter": 2.5, "slope_cm-1_per_GPa": 4.8, "kinetic_energy_and_motion": "Ni 70%, La 30%"}, {"frequency_cm-1": 111, "symmetry": "B1u", "allowed_in": "infrared", "gruneisen_parameter": 1.4, "slope_cm-1_per_GPa": 3.0, "kinetic_energy_and_motion": "Ni 70%, La 30%"}, {"frequency_cm-1": 113, "symmetry": "B1g", "allowed_in": "Raman", "gruneisen_parameter": 0.9, "slope_cm-1_per_GPa": 1.9, "kinetic_energy_and_motion": "Ni 92%"}, {"frequency_cm-1": 116, "symmetry": "B3u", "allowed_in": "infrared", "gruneisen_parameter": 1.4, "slope_cm-1_per_GPa": 3.1, "kinetic_energy_and_motion": "Ni 70%, La 30%"}, {"frequency_cm-1": 118, "symmetry": "B3g", "allowed_in": "Raman", "gruneisen_parameter": 1.7, "slope_cm-1_per_GPa": 3.9, "kinetic_energy_and_motion": "Ni 82%, La 18%"}, {"frequency_cm-1": 123, "symmetry": "Ag", "allowed_in": "Raman", "gruneisen_parameter": 1.1, "slope_cm-1_per_GPa": 2.5, "kinetic_energy_and_motion": "La 92%"}], "bulk_modulus_GPa": 52, "percent_change_of_axes_for_1_percent_of_volume": {"a": 0.24, "b": 0.77, "c": -0.01}}, "ground_state": {"method": "r²SCAN", "program": "dft", "energy_above_hull_meV_per_atom": 0, "magnetic_order": "none"}, "notes_on_the_results": {"notes": ["If it's really a metal, free electrons largely hide the infrared lines.", "A separate calculation of its harmonic spectrum, by frozen waves, found no imaginary mode at its own wavevectors."]}, "run_times": {"this_property": ["r²SCAN relaxation in a fixed cell, 6 runs (4 atoms, 2,340 k-points): from 13 s (2 steps) to 25 s (4 steps) on 16 vCPUs (AMD EPYC), summing to 2.0 min.", "r²SCAN DFPT Γ-point phonons with their ground state, 3 runs (4 atoms, 2,160 k-points): 6.1 to 7.4 min each on 16 vCPUs (AMD EPYC), summing to 20 min.", "Together these used 5.8 vCPU-hours."]}}